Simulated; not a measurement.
{"formula": "ThFe2Si2", "space_group": "I4/mmm", "property": "relaxed structure and formation energy", "method": {"name": "r²SCAN", "program": "our DFT code", "known_error": "On magnetic metals in our tests, it missed measured formation enthalpies by 0.08 eV per atom and volumes by 2% on average. Its competing phases and elements may have used one too. Put on one zero, their energies agreed within 0.13 meV per atom in nine of ten, but about one magnetic run in fifty ended in another state."}, "notes": ["A learned potential took the relaxation's first steps, and DFT finished it. No distortion of lower symmetry was looked for, except any that an order of spins or orbitals brings, so the crystal may be unstable against one.", "The values with spin–orbit coupling rest on a further run, with no atom moved and the spins started along c. All the others leave it out. In our tests on ThN and ThTe, the coupling raised the formation energy by 0.01 eV per atom in our DFT code, but by 0.06 and 0.03 in VASP.", "The hull is built from a list of measured and predicted phases of these elements, in the same method. Most of those were relaxed by a learned potential and then loosely by DFT, which in a few left the potential's cell as it was.", "In our tests the cohesive energies of 22 transition metals missed by 0.4 eV per atom on average, and a compound carries its elements' errors in proportion.", "In our tests the cohesive energies of Th to Cm missed by up to 1 eV per atom.", "The states at the Fermi level are averaged over about 0.1 eV.", "The formation energy is relative to fcc Th, ferromagnetic bcc Fe and diamond Si.", "Our list of phases has no other structure of this formula, so none was compared.", "r²SCAN puts the magnetic metals Cr, Fe and Co too low in energy beside many of their compounds, so one that has been made can seem unstable, most of all where that element is among its competing phases. In our tests, the formation energies of CoSb, Co₂P, Zr₂Co, HfCo₂, FeGe, FeSi and Cr₃Si lay about 0.1 to 0.2 eV per atom above measured ones, but those of Pt's alloys with Cr or Fe (CrPt₃, FePt, FePt₃ and Fe₃Pt) lay about as far below.", "Thorium has no stable isotope, so this crystal is radioactive.", "r²SCAN can give a metal moments that are too large, or that the real one lacks, and can choose the wrong order."], "caution": "Some of these results are doubtful; see the notes after them.", "values": {"formation_energy_eV_per_atom": -0.541, "energy_above_hull_meV_per_atom": 0, "cohesive_energy_eV_per_atom": 5.46, "band_gap_eV": 0.0, "states_at_fermi_level_per_eV_per_atom": 0.48, "unenhanced_sommerfeld_coefficient_mJ_per_K2_per_mol_of_atoms": 1.14, "density_g_per_cm3": 8.08, "volume_Å3_per_atom": 16.44, "magnetic_order": "antiferromagnetic", "kind_of_order_is_decided_in_this_method": true, "net_moment_μB_per_formula_unit": 0.0, "formation_energy_with_spin_orbit_eV_per_atom": -0.546, "band_gap_with_spin_orbit_eV": 0.0, "states_at_fermi_level_with_spin_orbit_per_eV_per_atom": 0.48, "dimensions_of_bonding": 3, "is_polar": false, "nearest_neighbours_Å": {"Fe–Si": 2.37, "Th–Si": 3.14}, "neighbours": {"Th": "8 Si at 3.14 Å and 8 Fe at 3.22 Å [2 more Si at 3.72 Å]", "Fe": "4 Si at 2.37 Å, 4 Fe at 2.87 Å and 4 Th at 3.22 Å", "Si": "4 Fe at 2.37 Å, 1 Si at 2.55 Å and 4 Th at 3.14 Å [1 more Th at 3.72 Å]"}, "lowest_mixture_of_other_formulas": [{"formula": "ThFeSi2", "space_group": "Cmcm", "share_of_atoms": 0.571, "formation_energy_eV_per_atom": -0.621, "structure_is_by_analogy": true}, {"formula": "Fe8Si", "space_group": "C2/m", "share_of_atoms": 0.257, "formation_energy_eV_per_atom": -0.115, "structure_is_from": "our own calculations"}, {"formula": "Th2FeSi3", "space_group": "P6/mmm", "share_of_atoms": 0.171, "formation_energy_eV_per_atom": -0.674, "structure_is_by_analogy": true}], "energy_above_that_mixture_meV_per_atom": -41}, "structure": {"cell": {"a": 4.056, "c": 9.99}, "sites": [["Th", "2a", 0, 0, 0], ["Fe", "4d", 0, 0.5, 0.25], ["Si", "4e", 0, 0, 0.3723]], "relaxed_in": "r²SCAN", "before_relaxation": {"source": "a calculated one from the Materials Project", "space_group": "I4/mmm", "cell": {"a": 4.034, "c": 9.542}, "sites": [["Th", "2a", 0, 0, 0], ["Fe", "4d", 0, 0.5, 0.25], ["Si", "4e", 0, 0, 0.3599]]}}, "repeats": [{"of": "relaxation and ground state", "report": ["VASP relaxed ThFe₂Si₂ again in r²SCAN, from our DFT code's structure but with its own starting spins, with VASP's own PAW files and energies of the elements. Our DFT code's values are in brackets.", "It has space group I4/mmm, with a = 4.056 Å (4.056 Å), c = 9.982 Å (9.990 Å).", "Formation energy: −0.541 eV per atom (−0.541).", "Volume: 16.42 Å³ per atom (16.44).", "Gap: 0.00 eV (0.00).", "Net moment: 0.00 μB per formula unit (0.00).", "Largest site moment: 2.31 μB (2.31).", "Magnetism: antiferromagnetic, with no net moment. Spins are opposed in half of the Fe–Fe pairs at 2.87 Å and in all at 4.06 Å. The moments within atomic spheres, whose radii are about 0.4 of each atom's shortest bond and so grow with it, are Fe ±2.31 μB.", "This is the lowest state found from 16 collinear starts. On one structure close to the final one, rougher runs with fewer k-points give the states these energies in meV per Fe, by the share of Fe–Fe pairs that are opposed: this order (half at 2.87 Å and all at 4.99 Å), −93; half at 2.87 Å and none at 4.99 Å, −88; all at 2.87 Å and none at 4.99 Å, −65; parallel, 0. With each relaxed and with the full k-points, this state lies 45 meV per Fe below parallel spins. The list leaves out further states, from +7.1 up.", "This order strains the crystal by up to 1.4%, which is averaged out in the structure above."], "run_times": {"this_calculation": ["The learned potential PET-OMat, finite-difference Hessian to precondition DFT's relaxation, 6 runs: from 7 s (5 atoms) to 16 s (10 atoms) on 4 vCPUs, summing to 74 s."]}}], "notes_on_the_results": {"notes": ["In its magnetic order, a distortion strains the crystal by up to 1.4%, which is averaged out in the structure that is given."]}, "run_times": {"relaxation_and_ground_state": ["Our DFT code, r²SCAN single point, 29 runs: from 6 s (5 atoms, 400 k-points, light settings) to 23 s (20 atoms, 98 k-points, spin-polarised, light settings) on 4 vCPUs (AMD EPYC), summing to 5.1 min.", "Our DFT code, r²SCAN single point, 6 runs (10 atoms, spin-polarised): from 11 s (256 k-points, light settings) to 17 s (576 k-points) on 16 vCPUs (AMD EPYC), summing to 79 s.", "Our DFT code, r²SCAN relaxation (5 atoms, 512 k-points, 5 steps): 12 s on 4 vCPUs (AMD EPYC).", "Our DFT code, r²SCAN relaxation, 6 runs (spin-polarised): from 11 s (5 atoms, 512 k-points, 8 steps) to 19 s (10 atoms, 240 k-points, 8 steps) on 16 vCPUs (AMD EPYC), summing to 93 s.", "Our DFT code, r²SCAN single point with band energies (10 atoms, 576 k-points, bands at 240 k-points, spin-polarised): 22 s on 16 vCPUs (AMD EPYC).", "Our DFT code, r²SCAN single point with density of states (10 atoms, 5×5×5 k-mesh, 10×10×10 k-mesh for the density of states, spin-polarised): 16 s on 16 vCPUs (AMD EPYC).", "Our DFT code, r²SCAN+SOC single point with density of states (10 atoms, 5×5×5 k-mesh, 10×10×10 k-mesh for the density of states): 1.8 min on 16 vCPUs (AMD EPYC).", "Together these used 1.8 vCPU-hours."]}}